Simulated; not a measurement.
{"material": "amorphous SiO₂/largely crystalline HfO₂ with an oxide layer of 50% Mg and 50% Sr, at 10.9×10¹⁴ cations/cm²", "family": "thinner and thicker dipole layers between amorphous silica and largely crystalline hafnia", "design": {"dopant": "Mg", "codopant": "Sr", "share": 50, "cations": 12}, "added_cations_1e14_per_cm2": {"Mg": 5.44, "Sr": 5.44}, "method": "Learned potentials made this structure. NEP89 quenched the two films, and PET-MAD relaxed them, and then, with every mass set to 25 u, melted the middle of the stack at 5000 K, held it at 3200 K for 4.5 ps, cooled it to 1400 K in 9 ps and then to 100 K, and relaxed it. r²SCAN at 500 eV (PAW, Γ point, dipole correction) then relaxed it for up to 12 steps, towards 0.12 eV/Å. Atoms tagged 0 stayed where the potentials put them, and those tagged 2 moved as one body. The undoped stacks' and crystalline oxides' values were calculated beforehand in the DFT code, with the same PAW files. A threshold shift is the vacuum step of a blank, which is the same stack with a layer of HfO₂, less this stack's. The blank's layer has as many cations as this one. What HSE06 adds to the blank is taken from a blank with eight. No cell was tested for whether bonds still join the silica to the hafnia.", "check_against_measurements": "At this dose the method failed its check. With La, Al and Y, mean shifts from the blank were 0.37 V off, where predicting no shift gives 0.29, though the three came out in the measured order. From the stack with no layer, which wasn't the check's zero, they were 0.20 V off. The measured values were interpolated or scaled from other doses, and the other elements and quantities are unchecked at this one. Measured with Mg alone, in other stacks: −0.2 V (Ritzenthaler et al., ICICDT 2015) and −0.5 V (Sato et al., VLSI Symposium 2008), both at unknown doses. Measured with Sr alone, in other stacks: the most negative of five caps of unknown dose (Kirsch et al., Applied Physics Letters, 2008), whose shifts were 0.25 to 0.6 V in size (Sivasubramani et al., VLSI Symposium 2007).", "limits": "There is no silicon channel, gate metal or fixed charge, and the layer was put at the interface by hand. The potentials have no explicit long-range electrostatics. PET-MAD's energies favour large dipoles more than r²SCAN's do, so it probably exaggerates differences between layers. The slab's free faces can set its gap. The melt's height is fixed by an assumed volume for each oxide, which the added thickness mostly repeats.", "note": "This is one small glass. Its step scatters from glass to glass by 0.6 to 1.2 V, depending on the layer, so only the mean of many is a prediction. A state's shares are as the DFT code divides it among the atoms, and another division would give other shares.", "zero_of_the_shifts": "The blank only adds HfO₂ to HfO₂, which should shift nothing, yet its vacuum step lies 0.41 ± 0.05 V from that of the stack with no layer, for an unknown cause. So the zero of these shifts is unsure by about that much, and those from the blank were mostly more negative than the measured ones.", "threshold_shift_of_all_cells_V": {"mean": -1.234, "standard_error": 0.091, "cells": 128, "mean_from_the_stack_with_no_layer": -0.824}, "r2SCAN": {"vacuum_step_hafnia_less_silica_eV": -0.636, "slab_gap_eV": 4.276, "highest_filled_state_shares": {"Si": 0.01, "O": 0.93, "Hf": 0.0, "Mg": 0.04, "Sr": 0.01}, "lowest_empty_state_shares": {"Si": 0.05, "O": 0.6, "Hf": 0.08, "Mg": 0.12, "Sr": 0.15}, "threshold_shift_V": -1.027, "largest_force_left_eV_per_angstrom": 0.175, "dopants": {"Mg": {"effective_coordination_number": 4.31, "oxygen_bond_angstrom": 2.027, "share_of_its_oxygens_on_Si": 0.28, "share_of_its_oxygens_on_Hf": 0.76}, "Sr": {"effective_coordination_number": 5.17, "oxygen_bond_angstrom": 2.549, "share_of_its_oxygens_on_Si": 0.5, "share_of_its_oxygens_on_Hf": 0.54}}, "Si_O_Si_bridges": 42, "oxygens_on_one_Si": 12, "O_O_bonds": 0}, "structure_from_the_learned_potentials": {"cell_angstrom": [10.5, 10.5, 30.0], "elements": "Si O O Si O O O O O O O O O O Si O O O O Si O Si O Si O O O Si O O Si O Si Si O O O O O Si O O Si Si Si Si Si O O O O O O Si Si O O O Si Si Si Si O O O O O O Si Si O O O O O Hf O O Hf Hf O O O Hf Hf O Hf O Hf O O Hf O O O O O O O O O O Hf Hf O Hf O Hf Hf Hf O O Hf O O O O O O O O Hf O O O O O O Hf O O Hf O Hf Hf O Hf O Hf Hf Hf O O O O O O Mg Mg O O O Sr Mg O O Sr Sr Mg O Sr Mg O Sr O O Mg Sr", "tags": "011000001100101101111111010100100110011011101011111001101100001100000110122221121212221222111222221221211121111121112211121121211222111122212122111111111111111111111111", "positions_angstrom": [[5.218, 5.362, 8.157], [10.484, 4.074, 9.758], [7.993, 3.812, 9.195], [4.324, 3.213, 6.268], [1.137, 1.319, 6.084], [6.629, 0.207, 6.286], [0.399, 10.289, 8.238], [4.559, 6.758, 7.598], [2.434, 4.785, 9.714], [2.969, 1.858, 12.702], [2.836, 3.386, 5.626], [2.194, 7.564, 6.814], [0.946, 8.742, 10.216], [7.838, 1.337, 8.403], [1.455, 3.508, 9.432], [8.844, 6.153, 10.16], [4.456, 1.588, 6.396], [8.928, 8.858, 9.805], [3.619, 5.172, 12.07], [6.175, 0.566, 14.068], [5.069, 5.365, 9.781], [4.371, 9.863, 9.621], [1.202, 9.538, 12.838], [7.056, 2.767, 11.937], [0.028, 6.51, 5.665], [6.145, 9.738, 13.084], [10.154, 7.907, 7.819], [8.731, 7.634, 10.847], [5.563, 3.87, 5.392], [4.366, 4.037, 7.69], [3.109, 1.84, 11.132], [4.326, 9.26, 6.445], [7.028, 4.199, 6.094], [9.191, 4.87, 9.22], [7.37, 7.765, 11.657], [3.38, 8.829, 8.81], [7.637, 2.713, 6.302], [5.291, 9.029, 10.676], [5.157, 7.359, 12.89], [1.472, 2.885, 6.362], [1.004, 4.844, 12.821], [6.568, 1.821, 13.12], [2.242, 5.863, 12.853], [0.607, 7.782, 6.495], [0.91, 8.38, 11.814], [0.201, 0.11, 6.616], [5.956, 8.469, 12.074], [4.082, 3.042, 10.638], [1.635, 2.302, 10.515], [4.657, 0.789, 14.638], [2.828, 8.818, 16.387], [1.792, 2.91, 7.954], [9.182, 0.542, 6.305], [3.821, 4.619, 10.537], [7.769, 2.3, 9.715], [9.522, 5.233, 7.715], [6.36, 2.24, 10.505], [3.516, 0.42, 10.484], [10.381, 8.952, 9.051], [7.81, 1.194, 6.802], [5.103, 0.162, 6.838], [3.623, 8.076, 7.384], [8.578, 2.314, 11.232], [7.137, 0.496, 15.342], [5.194, 0.178, 8.446], [0.514, 9.245, 5.781], [6.644, 5.122, 7.389], [0.252, 3.848, 5.889], [9.777, 5.136, 6.128], [1.603, 9.536, 17.108], [9.898, 7.653, 11.999], [8.309, 4.967, 5.406], [0.343, 9.741, 20.946], [5.453, 8.432, 22.784], [5.454, 5.713, 22.599], [1.956, 6.968, 24.181], [1.955, 5.714, 22.599], [10.445, 2.962, 17.323], [8.934, 5.906, 20.481], [5.451, 1.712, 24.172], [7.19, 10.049, 20.842], [3.701, 0.419, 24.537], [3.678, 9.749, 20.893], [7.202, 9.55, 23.07], [0.203, 4.305, 23.087], [1.95, 3.188, 22.791], [1.879, 2.412, 16.989], [7.2, 2.86, 24.607], [8.95, 1.712, 24.175], [8.953, 3.191, 22.794], [8.383, 1.95, 19.296], [3.807, 3.176, 19.312], [9.166, 9.791, 19.023], [7.202, 8.114, 24.603], [1.946, 0.464, 22.586], [8.957, 5.719, 22.605], [8.95, 0.466, 22.586], [1.955, 8.434, 22.783], [3.567, 6.972, 20.568], [0.201, 2.859, 24.608], [5.451, 0.462, 22.585], [8.903, 4.62, 18.823], [3.703, 4.302, 23.079], [2.056, 0.588, 20.391], [0.142, 4.534, 20.937], [5.35, 6.029, 20.408], [3.704, 8.116, 24.602], [1.908, 5.739, 20.401], [7.166, 3.509, 19.084], [9.053, 4.078, 16.404], [7.198, 7.062, 20.656], [3.699, 4.516, 20.909], [5.454, 6.966, 24.182], [0.174, 7.018, 20.862], [7.562, 8.734, 17.173], [3.666, 1.818, 20.877], [7.2, 0.418, 24.542], [3.706, 5.671, 24.554], [5.387, 9.825, 18.905], [9.01, 7.254, 18.878], [0.375, 1.696, 20.241], [3.704, 9.551, 23.066], [7.201, 4.475, 20.891], [1.972, 4.103, 18.864], [7.204, 5.671, 24.56], [5.464, 7.326, 18.845], [8.954, 8.437, 22.792], [2.046, 2.88, 15.141], [9.167, 0.584, 20.486], [5.453, 3.187, 22.788], [0.211, 5.672, 24.562], [1.95, 1.712, 24.174], [1.611, 6.908, 18.759], [5.295, 0.51, 20.519], [7.078, 8.529, 19.079], [9.256, 3.424, 14.621], [0.205, 9.553, 23.068], [0.198, 0.418, 24.543], [8.956, 6.969, 24.188], [0.207, 8.327, 19.376], [7.203, 4.305, 23.085], [2.747, 1.436, 18.633], [3.701, 2.86, 24.603], [0.208, 8.115, 24.601], [2.649, 6.447, 14.285], [9.548, 5.946, 15.942], [3.916, 3.015, 17.15], [5.324, 4.2, 16.527], [3.836, 2.656, 14.294], [6.952, 4.321, 12.338], [5.35, 4.619, 18.835], [0.223, 8.604, 17.036], [1.632, 6.358, 16.398], [5.343, 5.369, 13.179], [1.177, 0.504, 16.57], [5.67, 2.046, 19.238], [0.619, 2.384, 13.2], [5.225, 0.736, 16.992], [3.788, 8.435, 19.257], [1.901, 9.552, 18.776], [9.164, 5.364, 13.188], [9.005, 7.508, 16.931], [2.012, 7.193, 11.919], [9.01, 0.303, 16.785], [4.964, 4.243, 14.675], [7.166, 3.611, 16.992], [10.487, 3.386, 19.331], [3.313, 8.954, 13.936]]}, "structure_after_r2SCAN": {"cell_angstrom": [10.5, 10.5, 30.0], "elements": "Si O O Si O O O O O O O O O O Si O O O O Si O Si O Si O O O Si O O Si O Si Si O O O O O Si O O Si Si Si Si Si O O O O O O Si Si O O O Si Si Si Si O O O O O O Si Si O O O O O Hf O O Hf Hf O O O Hf Hf O Hf O Hf O O Hf O O O O O O O O O O Hf Hf O Hf O Hf Hf Hf O O Hf O O O O O O O O Hf O O O O O O Hf O O Hf O Hf Hf O Hf O Hf Hf Hf O O O O O O Mg Mg O O O Sr Mg O O Sr Sr Mg O Sr Mg O Sr O O Mg Sr", "tags": "011000001100101101111111010100100110011011101011111001101100001100000110122221121212221222111222221221211121111121112211121121211222111122212122111111111111111111111111", "positions_angstrom": [[5.218, 5.362, 8.157], [10.457, 3.838, 9.693], [7.942, 3.787, 9.251], [4.324, 3.213, 6.268], [1.137, 1.319, 6.084], [6.629, 0.207, 6.286], [0.399, 10.289, 8.238], [4.559, 6.758, 7.598], [2.407, 4.725, 9.738], [3.197, 1.869, 12.642], [2.836, 3.386, 5.626], [2.194, 7.564, 6.814], [0.951, 8.669, 10.198], [7.838, 1.337, 8.403], [1.481, 3.409, 9.455], [9.084, 6.037, 10.157], [4.456, 1.588, 6.396], [8.941, 8.789, 9.824], [3.663, 5.034, 11.999], [6.332, 0.125, 13.933], [5.077, 5.365, 9.766], [4.43, 9.793, 9.608], [1.217, 9.471, 12.77], [7.113, 2.527, 12.045], [0.028, 6.51, 5.665], [6.515, 9.483, 12.781], [10.154, 7.907, 7.819], [8.784, 7.498, 10.811], [5.563, 3.87, 5.392], [4.366, 4.037, 7.69], [3.268, 1.791, 11.075], [4.326, 9.26, 6.445], [7.028, 4.199, 6.094], [9.229, 4.752, 9.198], [7.33, 7.382, 11.412], [3.38, 8.829, 8.81], [7.637, 2.713, 6.302], [5.325, 8.83, 10.557], [5.191, 7.19, 12.816], [1.472, 2.885, 6.362], [1.086, 4.542, 12.689], [6.725, 1.539, 13.228], [2.242, 5.639, 12.726], [0.607, 7.782, 6.495], [0.886, 8.278, 11.787], [0.201, 0.11, 6.616], [6.027, 8.21, 11.914], [4.156, 2.975, 10.419], [1.746, 2.175, 10.493], [4.76, 0.233, 14.367], [3.376, 8.239, 16.233], [1.792, 2.91, 7.954], [9.182, 0.542, 6.305], [3.851, 4.545, 10.462], [7.754, 2.252, 9.753], [9.522, 5.233, 7.715], [6.392, 2.042, 10.607], [3.637, 0.32, 10.547], [10.381, 8.952, 9.051], [7.81, 1.194, 6.802], [5.103, 0.162, 6.838], [3.623, 8.076, 7.384], [8.62, 2.238, 11.232], [7.21, -0.173, 15.235], [5.194, 0.178, 8.446], [0.514, 9.245, 5.781], [6.644, 5.122, 7.389], [0.252, 3.848, 5.889], [9.777, 5.136, 6.128], [1.932, 8.573, 16.829], [9.869, 7.616, 12.03], [8.309, 4.967, 5.406], [0.602, 8.541, 20.609], [5.726, 7.216, 22.43], [5.728, 4.497, 22.246], [2.23, 5.752, 23.828], [2.229, 4.498, 22.246], [10.508, 1.779, 17.009], [9.208, 4.774, 20.14], [5.724, 0.496, 23.819], [7.487, 8.856, 20.463], [3.975, -0.797, 24.184], [3.967, 8.566, 20.543], [7.476, 8.334, 22.716], [0.477, 3.089, 22.734], [2.224, 1.971, 22.437], [2.016, 1.421, 16.814], [7.473, 1.643, 24.254], [9.223, 0.496, 23.822], [9.226, 1.974, 22.441], [8.665, 0.846, 19.04], [4.09, 1.992, 18.987], [9.512, 8.677, 18.613], [7.476, 6.898, 24.25], [2.22, -0.752, 22.233], [9.23, 4.502, 22.252], [9.223, -0.751, 22.233], [2.228, 7.218, 22.43], [3.85, 5.796, 20.234], [0.474, 1.643, 24.255], [5.725, -0.755, 22.232], [9.151, 3.513, 18.507], [3.976, 3.086, 22.726], [2.336, -0.578, 20.078], [0.409, 3.347, 20.59], [5.622, 4.873, 20.084], [3.978, 6.9, 24.249], [2.167, 4.555, 20.044], [7.424, 2.371, 18.741], [9.273, 3.092, 16.092], [7.464, 5.91, 20.29], [3.933, 3.324, 20.556], [5.727, 5.75, 23.829], [0.481, 5.834, 20.49], [7.86, 7.631, 16.787], [3.956, 0.636, 20.543], [7.473, -0.798, 24.189], [3.98, 4.455, 24.201], [5.67, 8.642, 18.572], [9.305, 6.144, 18.531], [0.656, 0.509, 19.899], [3.977, 8.334, 22.712], [7.447, 3.309, 20.542], [2.173, 2.884, 18.484], [7.477, 4.455, 24.206], [5.742, 6.128, 18.45], [9.227, 7.221, 22.438], [2.053, 2.411, 15.129], [9.449, -0.62, 20.136], [5.727, 1.97, 22.435], [0.484, 4.455, 24.209], [2.223, 0.496, 23.821], [1.957, 5.742, 18.392], [5.584, -0.676, 20.174], [7.345, 7.356, 18.679], [9.371, 2.626, 14.242], [0.478, 8.336, 22.714], [0.472, -0.799, 24.19], [9.229, 5.753, 23.834], [0.53, 7.164, 19.009], [7.476, 3.088, 22.731], [3.037, 0.301, 18.292], [3.974, 1.644, 24.25], [0.481, 6.899, 24.248], [2.721, 6.159, 14.153], [9.828, 4.939, 15.644], [4.153, 1.945, 16.777], [5.535, 3.38, 16.468], [3.942, 2.197, 14.415], [6.904, 4.059, 12.494], [5.58, 3.473, 18.53], [0.669, 7.52, 16.676], [2.159, 4.887, 16.023], [5.244, 5.15, 13.314], [1.383, -0.488, 16.272], [5.941, 0.889, 18.896], [0.769, 1.783, 13.014], [5.184, -0.454, 16.698], [4.065, 7.258, 18.895], [2.155, 8.458, 18.496], [9.274, 4.838, 13.121], [9.422, 6.528, 16.595], [1.938, 7.038, 11.899], [9.202, -0.671, 16.472], [4.784, 3.986, 14.818], [7.39, 2.703, 16.682], [10.597, 2.172, 19.047], [3.326, 8.573, 13.796]]}, "run_times": ["melt and quench of 2 cells with the learned potential PET-MAD, 64 runs (168 atoms): 3,238 to 5,884 s each on 4 vCPUs (AMD EPYC, Intel Xeon).", "r²SCAN relaxation, 128 runs (168 atoms): 125 to 979 s each on 16 vCPUs (AMD EPYC, Intel Xeon).", "HSE06 single point, 4 runs (168 atoms): 448 to 914 s each on 16 vCPUs (AMD EPYC, Intel Xeon)."]}